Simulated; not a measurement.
{"reaction": "BH2(NHMe) → BH + MeNH2", "what": "Reductive elimination of H–NHMe from (methylamino)borane, in the gas", "ligands": {"NHMe": "methylamido"}, "about": "Each species is calculated as one uncharged molecule in vacuum, in its lowest form found, whatever its form in a real solid, liquid or vapour. Molecules are chosen to fill series, and some have never been made.", "series": ["Reductive elimination of H–NHMe from MH2(NHMe), in the gas", "Reductive elimination of H–X from BH2X, in the gas"], "method": {"program": "The DFT code, in Gaussian basis sets, with all electrons and scalar relativity (X2C).", "structures": "Shapes, conformers and spins were searched with the learned potential OrbMol-v2. The lowest few of each spin were then relaxed in PBE0-D3(BJ), which also gave the harmonic vibrations. That used x2c-TZVPPall on C and H, and the energies' basis on other atoms.", "energies": "Single points on those structures, each with a search for lower electronic states, in x2c-TZVPPall (quadruple zeta from K on) with added diffuse functions, and with no counterpoise correction. Open shells are unrestricted, and so is a singlet where that lowers it. Each species has the spin that is lowest in ωB97M-V, which is the main method. ωB97M(2) is a double hybrid.", "CCSD(T)": "On restricted Hartree–Fock orbitals, in x2c-TZVPPall, plus MP2's change on going to x2c-QZVPPall with added diffuse functions. Hf to Hg instead have cc-pwCVTZ-PP and cc-pwCVQZ-PP, with core potentials. The valence is correlated, with any shells just under it, and the rest is frozen. It isn't extrapolated to a complete basis.", "thermal_terms": "An ideal gas at 1 bar, of rigid rotors with PBE0-D3(BJ)'s unscaled harmonic vibrations. The entropy of modes under about 100 cm⁻¹ is damped by Grimme's formula. Only one conformer counts, so entropies and free energies of floppy molecules are rough. All the methods share these terms, and the spin–orbit shift.", "charges_and_bond_orders": "Intrinsic charges and spin populations come from the DFT code's own form of intrinsic atomic orbitals, and bond orders are Wiberg–Mayer indices in similar orbitals.", "spin_orbit_coupling": "Only degenerate radicals' first-order lowering is counted, from their PBE0 orbitals, or for a free atom from the DFT code's built-in PBE atom."}, "check_against_measurements": "This reaction counts as unchecked, as the check had too few cases like it. On 16 measured enthalpies of reductive elimination (of H2, CH4, SiH4 or a halogen, mostly from groups 13 and 14), ωB97M-V is off by a mean of 11 kJ/mol (3.7%), and passes the marks that were set beforehand.", "check_of_the_search": "Of 139 random reactions that were searched again, with 2.5 times the effort and other random starts, 0 of 263 species and 2 of 32 saddles came out over 4 kJ/mol lower. The largest fall in a barrier was 41 kJ/mol (13%). The reaction enthalpies moved by a mean of 0.1 kJ/mol (0.04%). That leaves out 1 whose repeat hadn't ended.", "doubts": ["Some of these results are doubtful; see the notes after them."], "products_less_reactants": {"enthalpy_at_298_K_kJ_per_mol": {"ωB97M-V": 506.7, "PBE0-D3(BJ)": 527.2, "r²SCAN-D4": 528.9, "ωB97M(2)": 512.0, "CCSD(T)": 487.3}, "agreement": "The 5 values agree on its sign. They span 42 kJ/mol, or 8% of ωB97M-V's.", "its_parts_kJ_per_mol": {"ωB97M-V electronic energy": 519.1, "spin–orbit shift": 0.0, "PBE0-D3(BJ) zero-point energy": -18.9, "heating to 298 K": 6.4}, "PBE0-D3(BJ)_entropy_at_298_K_J_per_mol_K": 144, "ωB97M-V_Gibbs_energy_at_1_bar_kJ_per_mol": {"298 K": 464, "500 K": 434, "700 K": 404}, "D3(BJ)_dispersion's_part_of_PBE0's_value_kJ_per_mol": 3.6}, "barrier": {"path": "One step, in the reactant's spin, in which a hydrogen moves from the centre to the ligand, which leaves. No other mechanism was searched, and one may be faster.", "search": "It's the lowest found in 16 tries with the learned potential OrbMol-v2, refined in PBE0-D3(BJ). It was followed downhill to both sides in PBE0-D3(BJ) too.", "check_against_measurements": "This reaction counts as unchecked, as the check had too few cases like it. A check on 9 measured activation energies (of β-hydride elimination from alkyls of B, Al and Ga, and of the decay of SiH4, Si2H6 and GeH4) missed its marks, as only 5 gave a saddle in PBE0. With ωB97M-V added for such saddles, 9 of the same cases give one, and ωB97M-V is off by a mean of 10 kJ/mol (6.3%), and most on Si2H6, whose saddle lies under its products. Its changes between like molecules are 83% off, and too few are clear for a verdict.", "notes": ["In enthalpy the saddle lies below the separate products, so parting those takes more than this barrier."], "from_the_separate_reactants_to_the_saddle_without_tunnelling": {"enthalpy_at_298_K_kJ_per_mol": {"ωB97M-V": 444.1, "PBE0-D3(BJ)": 440.9, "r²SCAN-D4": 437.8, "ωB97M(2)": 451.7, "CCSD(T)": 443.0}, "agreement": "The 5 values agree on its sign. They span 14 kJ/mol, or 3% of ωB97M-V's.", "its_parts_kJ_per_mol": {"ωB97M-V electronic energy": 457.4, "spin–orbit shift": 0.0, "PBE0-D3(BJ) zero-point energy": -12.8, "heating to 298 K": -0.4}, "PBE0-D3(BJ)_entropy_at_298_K_J_per_mol_K": 3, "ωB97M-V_Gibbs_energy_at_1_bar_kJ_per_mol": {"298 K": 443, "500 K": 443, "700 K": 442}, "D3(BJ)_dispersion's_part_of_PBE0's_value_kJ_per_mol": -0.7}, "saddle_in_PBE0-D3(BJ)": {"imaginary_wavenumber_cm⁻¹": 1412, "breaking": [{"bond": "B–H", "length_Å": 1.469, "order": 0.41}, {"bond": "B–N", "length_Å": 1.51, "order": 1.12}], "forming": [{"bond": "N–H", "length_Å": 1.172, "order": 0.49}], "moving_hydrogen's_intrinsic_charge_e": 0.27, "centre's_intrinsic_charge_e": -0.3, "atoms_Å": "B 0.000 0.000 0.000; H -0.006 0.668 1.006; H 0.779 -1.244 0.052; C 1.914 -0.808 -1.593; N 1.443 -0.340 -0.286; H 2.731 -1.524 -1.481; H 1.060 -1.264 -2.095; H 2.254 0.043 -2.180; H 2.214 0.016 0.291"}}, "rates": {"method": "Transition-state theory for this one path, with no tunnelling or recrossing. It's capped where the step or its reverse would outrun the collisions of hard spheres 5 Å across. It's the forward rate alone, in the high-pressure limit, so a small molecule at a reactor's pressure can be far slower, and a surface far faster. The rates aren't checked against measurements, and an error of 10 kJ/mol changes one 8-fold at 300 °C. The methods share their entropies, whose error can be tenfold too, and isn't in the spread.", "200 °C": {"log10_of_the_rate_per_s": {"ωB97M-V": -38.2, "PBE0-D3(BJ)": -40.5, "r²SCAN-D4": -40.7, "ωB97M(2)": -38.8, "CCSD(T)": -36.1}, "spread_across_methods_in_powers_of_ten": 4.6, "in_ωB97M-V": {"set_by": "the products' parting", "ΔH_kJ_per_mol": 508, "log10_of_the_prefactor_of_exp(−ΔH/RT)_per_s": 17.8}}, "300 °C": {"log10_of_the_rate_per_s": {"ωB97M-V": -28.5, "PBE0-D3(BJ)": -30.4, "r²SCAN-D4": -30.5, "ωB97M(2)": -29.0, "CCSD(T)": -27.2}, "spread_across_methods_in_powers_of_ten": 3.4, "in_ωB97M-V": {"set_by": "the products' parting", "ΔH_kJ_per_mol": 508, "log10_of_the_prefactor_of_exp(−ΔH/RT)_per_s": 17.8}}, "400 °C": {"log10_of_the_rate_per_s": {"ωB97M-V": -21.7, "PBE0-D3(BJ)": -23.2, "r²SCAN-D4": -23.4, "ωB97M(2)": -22.1, "CCSD(T)": -21.1}, "spread_across_methods_in_powers_of_ten": 2.3, "in_ωB97M-V": {"set_by": "the products' parting", "ΔH_kJ_per_mol": 508, "log10_of_the_prefactor_of_exp(−ΔH/RT)_per_s": 17.7}}}, "species": [{"species": "BH2(NHMe)", "name": "(methylamino)borane", "formula": "CH6BN", "spin": "singlet", "starts_relaxed": {"by the learned potential": 24, "by DFT, until clearly higher": 1}, "in_PBE0-D3(BJ)": {"bonds_to_the_centre": [{"ligand": "H", "count": 2, "distances_Å": {"B–H": 1.196}, "bond_order": 0.98, "relaxed_force_constant_N_per_m": 370, "ligand's_intrinsic_charge_e": 0.01}, {"ligand": "NHMe", "count": 1, "distances_Å": {"B–N": 1.383}, "bond_order": 1.48, "relaxed_force_constant_N_per_m": 697, "ligand's_intrinsic_charge_e": 0.01}], "angles_degrees": {"H–B–H": [122], "H–B–N": [119]}, "centre's_charge_e": {"intrinsic": -0.02, "Bader": 1.98}, "dipole_moment_D": 2.03, "highest_filled_level_eV": -7.89, "orbital_gap_eV": 7.72, "zero_point_energy_kJ_per_mol": 201.6, "entropy_at_298_K_J_per_mol_K": 268, "strongest_harmonic_infrared_bands_[cm⁻¹,km/mol]": [[809, 55], [1559, 75], [2566, 102], [2649, 156], [3035, 53]], "atoms_Å": "B 0.000 0.000 0.000; H 0.036 0.761 0.923; H -0.775 -0.912 -0.049; C 0.993 -0.628 -2.240; N 0.886 0.179 -1.047; H 1.982 -1.085 -2.328; H 0.251 -1.423 -2.197; H 0.811 -0.037 -3.142; H 1.542 0.942 -1.009"}}, {"species": "BH", "name": "boron monohydride", "formula": "HB", "spin": "singlet", "spins_tried": ["singlet", "triplet"], "starts_relaxed": {"by the learned potential": 18, "by DFT, until clearly higher": 2}, "in_PBE0-D3(BJ)": {"bonds_to_the_centre": [{"ligand": "H", "count": 1, "distances_Å": {"B–H": 1.234}, "bond_order": 1.0, "relaxed_force_constant_N_per_m": 301, "ligand's_intrinsic_charge_e": 0.01}], "centre's_charge_e": {"intrinsic": -0.01, "Bader": 0.68}, "dipole_moment_D": 1.41, "highest_filled_level_eV": -6.81, "orbital_gap_eV": 4.51, "zero_point_energy_kJ_per_mol": 14.1, "entropy_at_298_K_J_per_mol_K": 172, "strongest_harmonic_infrared_bands_[cm⁻¹,km/mol]": [[2352, 261]], "atoms_Å": "B 0.000 0.000 0.000; H -0.679 0.553 0.870"}}, {"species": "MeNH2", "name": "methylamine", "formula": "CH5N", "smiles": "CN", "spin": "singlet"}], "notes_on_the_results": {"doubts": ["The DFT code warned of the saddle in ωB97M-V (changed spin), so that method's value is less sure.", "The DFT code warned of the saddle in ωB97M(2) (changed spin), so that method's value is less sure.", "The DFT code warned of the saddle in r²SCAN-D4 (changed spin), so that method's value is less sure.", "The DFT code warned of BH in r²SCAN-D4 (unstable start), so that method's value is less sure."]}, "run_times": ["search over shapes, conformers and spins, with the learned potential OrbMol-v2, 3 runs (2 to 9 atoms): 12 to 29 s each on 4 vCPUs (AMD EPYC, Intel Xeon).", "PBE0-D3(BJ) relaxations and vibrations, in the DFT code, 3 runs (2 to 9 atoms): 18 to 32 s each on 4 vCPUs (AMD EPYC).", "single points in four functionals, with PBE0's charges and bond orders, in the DFT code, 4 runs (2 to 9 atoms): 11 to 75 s each on 4 vCPUs (AMD EPYC).", "CCSD(T) in a triple-zeta basis, and MP2 in a quadruple-zeta one, in the DFT code, 2 runs (9 atoms): 15 to 23 s each on 8 vCPUs (AMD EPYC).", "CCSD(T) in a triple-zeta basis, and MP2 in a quadruple-zeta one, in the DFT code, 2 runs (2 to 7 atoms): 5 to 8 s each on 4 vCPUs (AMD EPYC).", "search for the saddle point, with the learned potential OrbMol-v2 (9 atoms): 68 s on 4 vCPUs (AMD EPYC).", "PBE0-D3(BJ) saddle search and vibrations, in the DFT code (9 atoms): 88 s on 4 vCPUs (AMD EPYC)."]}